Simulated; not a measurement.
{"formula": "UB12H12", "space_group": "P31c", "property": "magnetic ground state among collinear orders", "method": {"name": "r²SCAN", "program": "dft", "known_error": "On compounds of Ce, Yb and the actinides in our tests, it told rightly whether a magnet has a net moment or is an antiferromagnet in 29 of 41, and gave moments to 30 of 43 that have no magnetic order. Its competing phases and elements may have used any of our builds. Put on one zero, their energies agreed within 0.13 meV per atom in nine of ten, but about one magnetic run in fifty ended in another state."}, "notes": ["The moments are spins alone, and a site's is that within a sphere whose radius is about 0.4 of its atom's shortest bond.", "The values with spin–orbit coupling rest on a further run, with no atom moved and the spins started along c. All the others leave it out. A small change in an actinide's spin doesn't show that the coupling matters little.", "A partly filled 5f shell has several states in r²SCAN, and a calculation can end in one that is up to 0.1 eV per atom above the lowest, with another gap and another ranking of the magnetic orders.", "The moments on uranium are the spins alone, without the orbital moment, which opposes the spin and is usually as large or larger. The real moments on uranium, and their order, may be quite different, or they may vanish.", "r²SCAN puts the filled 5f levels of uranium too high and the empty ones too low, so the real gap may be much wider than r²SCAN's.", "With spin–orbit coupling a gap in r²SCAN is usually too narrow, so it needn't be nearer the real one than the gap without."], "caution": "Some of these results are doubtful; see the notes after them.", "structure": {"cell": {"a": 6.894, "c": 11.209}, "sites": [["U", "2b", "1/3", "2/3", -0.0037], ["B", "6c", 0.0668, 0.468, 0.3406], ["B", "6c", 0.1322, 0.7329, 0.3976], ["B", "6c", 0.1686, 0.5421, 0.4874], ["B", "6c", 0.211, 0.7096, 0.2495], ["H", "6c", 0.0097, 0.7881, 0.9217], ["H", "6c", 0.0538, 0.4517, 0.5732], ["H", "6c", 0.1238, 0.7415, 0.1642], ["H", "6c", 0.1229, 0.4518, 0.8155]], "relaxed_in": "r²SCAN", "starting_structure": "a guess, made by putting other elements into another crystal's structure, and relaxing or resizing it with learned potentials"}, "values": {"magnetic_order": "antiferromagnetic", "kind_of_order_is_decided_in_this_method": true, "net_moment_μB_per_formula_unit": 0.0, "site_moments_μB": {"U": [2.98, -2.98]}, "with_spin_orbit": {"sizes_of_spin_moments_μB": {"U": 2.87}}, "without_it_on_the_same_k_points": {"sizes_of_spin_moments_μB": {"U": 2.98}}, "list_of_orders": [{"order": "the ground state's order (spins opposed in all of the U–U pairs at 6.87 Å and none at 6.89 Å)", "energy_meV_per_magnetic_atom": -2.6}, {"order": "spins opposed in half of the U–U pairs at 6.87 Å and none at 6.89 Å", "energy_meV_per_magnetic_atom": -1.3}, {"order": "spins opposed in 2/3 of the U–U pairs at 6.87 Å and 2/3 at 6.89 Å", "energy_meV_per_magnetic_atom": -1.2}, {"order": "spins opposed in half of the U–U pairs at 6.87 Å and 2/3 at 6.89 Å", "energy_meV_per_magnetic_atom": -0.8}, {"order": "parallel spins", "energy_meV_per_magnetic_atom": 0}]}, "ground_state": {"method": "r²SCAN", "program": "dft", "energy_above_hull_meV_per_atom": 0}, "notes_on_the_results": {"notes": ["By their coarse meshes of k-points, the list's energies can be several meV off.", "Spins are opposed in all of the U–U pairs at 6.87 Å and in none at 6.89 Å. The spins form alternating (001) layers, 5.6 Å apart. With its spins parallel, the net moment is 4.00 μB per formula unit, which counts the spin outside the spheres too.", "This is the lowest state found from seven collinear starts. The list's distances and energies, per U, are from rougher runs with fewer k-points, on the structure relaxed from parallel spins. With the full k-points, and relaxed only where that promised a gain, this state lies 2.6 meV per U below parallel spins. Relaxing this order promised next to no gain, so its structure is the one to which the parallel start relaxed. The list leaves out further states, from −0.4 up."]}}